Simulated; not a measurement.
{"formula": "Nd6N3S4Cl", "space_group": "Pnma", "property": "relaxed structure and formation energy", "method": {"name": "r²SCAN", "program": "our DFT code", "known_error": "On compounds of trivalent lanthanides with 4f in the core in our tests, it missed measured volumes by 1.5% and five formation enthalpies by 0.1 eV per atom on average. Its competing phases and elements may have used any of our builds. Put on one zero, their energies agreed within 0.13 meV per atom in nine of ten, but about one magnetic run in fifty ended in another state."}, "notes": ["A learned potential took the relaxation's first steps, and DFT finished it. No distortion of lower symmetry was looked for, except any that an order of spins or orbitals brings, so the crystal may be unstable against one.", "The hull is built from a list of measured and predicted phases of these elements, in the same method. Most of those were relaxed by a learned potential and then loosely by DFT, which in a few left the potential's cell as it was.", "A label such as Nd1 counts that element's sites, in the structure's order.", "Our list of phases has no other structure of this formula, so none was compared.", "Nd is calculated as trivalent, with its 4f electrons held in the core, so their moment and levels are left out. Its PAW file is pslibrary's, regenerated with an added f projector that was set by agreement with VASP.", "Holding 4f in the core leaves false steps in formation energy from one lanthanide to the next. The energy above the hull mostly cancels these steps. A frozen 4f shell overstates the lanthanides' contraction. In our r²SCAN tests against measured cells, insulators' volumes were typically 2% too large with Pr or Nd and 1 to 2% too small with Dy to Tm, against 0.5% too large with Y, La or Lu.", "The gap in r²SCAN is typically 20 to 30% too narrow, by our tests."], "values": {"formation_energy_eV_per_atom": -2.093, "energy_above_hull_meV_per_atom": 59, "band_gap_eV": 1.42, "gap_is_direct": false, "least_direct_gap_eV": 1.44, "density_g_per_cm3": 5.64, "volume_Å3_per_atom": 22.52, "magnetic_order_without_4f_moments": "none", "dimensions_of_bonding": 3, "is_polar": false, "nearest_neighbours_Å": {"Nd–N": 2.19, "Nd–S": 2.73, "Nd–Cl": 3.01}, "neighbours": {"Nd1": "2 N at 2.25 and 2.35 Å (86° apart), 2 S at 2.84 Å and 2 Cl at 3.01 Å [NdN₂S₂Cl₂ trigonal prism]", "Nd2": "2 N at 2.41 Å (113° apart) and 5 S at 2.80 to 3.33 Å", "Nd3": "3 N (1 at 2.34 and 2 at 2.41 Å) and 4 S (1 at 2.96, 2 at 3.01 and 1 at 3.37 Å)", "Nd4": "2 N at 2.49 Å (108° apart), 3 S (2 at 2.89 and 1 at 2.92 Å) and 2 Cl at 3.01 and 3.39 Å", "Nd5": "1 N at 2.19 Å and 5 S (3 at 2.91 and 2 at 3.01 Å) [NdNS₅ trigonal prism]", "Nd6": "2 N at 2.37 and 2.38 Å (83° apart), 3 S (2 at 2.73 and 1 at 3.74 Å), 2 Cl at 3.06 Å and 1 Nd at 3.45 Å", "N1": "4 Nd (1 at 2.35, 1 at 2.38 and 2 at 2.49 Å)", "N2 and N3": "4 Nd at 2.19 to 2.41 Å", "S1": "5 Nd (2 at 2.73, 1 at 2.80 and 2 at 3.01 Å)", "S2": "6 Nd at 2.84 to 3.33 Å", "S3": "6 Nd at 2.91 to 3.37 Å", "S4": "5 Nd (4 at 2.89 to 2.96 and 1 at 3.74 Å)", "Cl": "6 Nd (3 at 3.01, 2 at 3.06 and 1 at 3.39 Å)"}, "lowest_mixture_of_other_formulas": [{"formula": "Nd4N2S3", "space_group": "C2/m", "share_of_atoms": 0.857, "formation_energy_eV_per_atom": -2.105, "structure_is_by_analogy": true}, {"formula": "Nd2NCl3", "space_group": "Pbcn", "share_of_atoms": 0.143, "formation_energy_eV_per_atom": -2.43, "structure_is_from": "the Materials Project"}], "energy_above_that_mixture_meV_per_atom": 59}, "structure": {"cell": {"a": 11.751, "b": 4.02, "c": 26.696}, "sites": [["Nd", "4c", 0.0548, 0.25, 0.1912], ["Nd", "4c", 0.0567, 0.25, 0.9259], ["Nd", "4c", 0.0885, 0.25, 0.4597], ["Nd", "4c", 0.1166, 0.25, 0.7054], ["Nd", "4c", 0.2658, 0.25, 0.0655], ["Nd", "4c", 0.2653, 0.25, 0.3311], ["N", "4c", 0.3876, 0.25, 0.2602], ["N", "4c", 0.402, 0.25, 0.0097], ["N", "4c", 0.4395, 0.25, 0.3759], ["S", "4c", 0.2851, 0.25, 0.8968], ["S", "4c", 0.3175, 0.25, 0.6413], ["S", "4c", 0.3545, 0.25, 0.5071], ["S", "4c", 0.4565, 0.25, 0.1348], ["Cl", "4c", 0.368, 0.25, 0.7678]], "relaxed_in": "r²SCAN", "before_relaxation": {"source": "a calculated one from the Materials Project", "space_group": "Pnma", "cell": {"a": 11.821, "b": 4.023, "c": 26.715}, "sites": [["Nd", "4c", 0.055, 0.25, 0.1908], ["Nd", "4c", 0.0576, 0.25, 0.9263], ["Nd", "4c", 0.0874, 0.25, 0.4595], ["Nd", "4c", 0.1163, 0.25, 0.7055], ["Nd", "4c", 0.2658, 0.25, 0.0654], ["Nd", "4c", 0.267, 0.25, 0.3313], ["N", "4c", 0.3887, 0.25, 0.2605], ["N", "4c", 0.4022, 0.25, 0.0093], ["N", "4c", 0.4394, 0.25, 0.3764], ["S", "4c", 0.2851, 0.25, 0.8966], ["S", "4c", 0.317, 0.25, 0.6414], ["S", "4c", 0.3545, 0.25, 0.5075], ["S", "4c", 0.4544, 0.25, 0.1345], ["Cl", "4c", 0.3684, 0.25, 0.768]]}}, "notes_on_the_results": {"notes": ["Through its 1 to 3 N, 2 to 5 S and 0 to 2 Cl, each Nd shares a face with 0 to 1 Nd, edges with 9 to 13 Nd, and corners with 4 to 5 Nd.", "The formation energy is relative to double hcp Nd, N₂ molecules, orthorhombic S₈ and Cl₂ molecules.", "The relaxed crystal is itself among the listed phases, one from the Materials Project, and the Materials Project or the COD lists a sample in its space group.", "No moments survive from a start with parallel spins.", "The band gap is indirect, from the zone-boundary point k = (0, 0.5, 0) to Γ. The least direct gap lies at Γ. Here k is in the reciprocal axes of the conventional cell."]}, "run_times": {"relaxation_and_ground_state": ["The learned potential PET-OMat, first guess at the structure, which DFT may not use (56 atoms): 8 s on 4 vCPUs (Intel Xeon).", "Our DFT code, r²SCAN single point, 2 runs (56 atoms): 29 s (10 k-points, spin-polarised) and 80 s (42 k-points) on 16 vCPUs (Intel Xeon).", "Our DFT code, r²SCAN relaxation (56 atoms, 10 k-points, 6 steps): 16 s on 16 vCPUs (AMD EPYC).", "Our DFT code, r²SCAN single point with band energies, 2 runs (56 atoms, 10 k-points): 17 s (bands at 20 k-points) and 25 s (bands at 31 k-points) on 16 vCPUs (AMD EPYC).", "Together these used 45 vCPU-minutes."]}}